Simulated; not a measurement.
{"formula": "KFe2(HSeO3)(SeO3)3", "space_group": "P2", "property": "magnetic ground state among collinear orders", "method": {"name": "r²SCAN+U (U = 2.5 eV on Fe)", "program": "dft", "known_error": "On oxides and halides with a U in our tests, it told rightly whether a magnet has a net moment or is an antiferromagnet in 158 of 184, missed measured ordered moments by 0.3 μB on average, and gave an order to 10 of 11 that really have none. Its competing phases and elements may have used any of our builds. Put on one zero, their energies agreed within 0.13 meV per atom in nine of ten, but about one magnetic run in fifty ended in another state."}, "notes": ["The moments are spins alone, and a site's is that within a sphere whose radius is about 0.4 of its atom's shortest bond.", "A label such as Fe1 counts that element's sites, in the structure's order.", "In our tests on oxides, the gap in r²SCAN with a U missed measured ones by 0.5 eV on average, and was about as often too wide as too narrow."], "caution": "Some of these results are doubtful; see the notes after them.", "structure": {"cell": {"a": 10.049, "b": 5.295, "c": 10.64, "beta": 97.21}, "sites": [["K", "1a", 0, -0.0059, 0], ["K", "1d", 0.5, 0.0812, 0.5], ["Fe", "2e", 0.2424, 0.0545, 0.7574], ["Fe", "2e", 0.2476, 0.5692, 0.2599], ["H", "2e", 0.4822, 0.3844, 0.7339], ["Se", "2e", 0.0978, 0.0783, 0.3554], ["Se", "2e", 0.2352, 0.5618, 0.5733], ["Se", "2e", 0.2731, 0.5498, 0.9379], ["Se", "2e", 0.4086, 0.0413, 0.1528], ["O", "2e", 0.0696, 0.1256, 0.6534], ["O", "2e", 0.0997, 0.777, 0.2986], ["O", "2e", 0.1443, 0.2468, 0.2304], ["O", "2e", 0.1793, 0.7512, 0.8379], ["O", "2e", 0.1944, 0.2707, 0.9028], ["O", "2e", 0.2116, 0.6351, 0.0744], ["O", "2e", 0.3047, 0.846, 0.6139], ["O", "2e", 0.3119, 0.4902, 0.4433], ["O", "2e", 0.3278, 0.3627, 0.6805], ["O", "2e", 0.3832, 0.8648, 0.2788], ["O", "2e", 0.4219, 0.3526, 0.2269], ["O", "2e", 0.4293, 0.0028, 0.8625]], "relaxed_in": "r²SCAN+U (U = 2.5 eV on Fe)", "starting_structure": "a calculated one from the Materials Project"}, "values": {"magnetic_order": "ferrimagnetic", "kind_of_order_is_decided_in_this_method": true, "net_moment_μB_per_formula_unit": 0.0, "site_moments_μB": {"Fe1": 3.99, "Fe2": -3.96, "O1": 0.06, "O2": -0.11, "O3": -0.09, "O4": 0.09, "O5": 0.08, "O6": -0.07, "O7": 0.07, "O8": -0.07, "O9": 0.05, "O10": -0.06, "O12": 0.04}, "list_of_orders": [{"order": "the ground state's order (spins opposed in none of the Fe1–Fe1 pairs at 5.29 Å, all of the Fe1–Fe2 pairs at 5.54 Å, all at 5.76 Å and all at 5.89 Å)", "energy_meV_per_magnetic_atom": -12.7}, {"order": "spins opposed in all of the Fe1–Fe1 pairs at 5.29 Å, all of the Fe1–Fe2 pairs at 5.54 Å, none at 5.76 Å and none at 5.89 Å", "energy_meV_per_magnetic_atom": -12.6}, {"order": "spins opposed in none of the Fe1–Fe1 pairs at 5.29 Å, all of the Fe1–Fe2 pairs at 5.54 Å, none at 5.76 Å and all at 5.89 Å", "energy_meV_per_magnetic_atom": -12.5}, {"order": "parallel spins", "energy_meV_per_magnetic_atom": 0}]}, "ground_state": {"method": "r²SCAN+U", "program": "dft", "energy_above_hull_meV_per_atom": 0}, "notes_on_the_results": {"notes": ["By their coarse meshes of k-points, the list's energies can be several meV off.", "Its opposed Fe moments are equal, as in an antiferromagnet, and it counts as ferrimagnetic only because no symmetry relates their sites. Spins are parallel out to 5.29 Å, and opposed in all of the Fe1–Fe2 pairs at 5.54 Å and in all at 5.61 Å.", "This is the lowest state found from 35 collinear starts. The list's distances and energies, per Fe, are from rougher runs with fewer k-points, on the structure relaxed from parallel spins. With the full k-points, and relaxed only where that promised a gain, this state lies 12.7 meV per Fe below parallel spins. Relaxing this order promised next to no gain, so its structure is the one to which the parallel start relaxed. The list leaves out further states, from −12.3 up."]}}